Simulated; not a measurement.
{"guest": "Ag", "face": "Al₃Ti(110)", "about": "Ag in place of Ti, from the face inwards. That bears on whether it gathers at the face of a growing film of Al3Ti, or is buried in it. The face was cut from the crystal with a = 3.83, c = 8.61 Å, with Al outermost.", "method": "Plane-wave PAW DFT in VASP 6.6.1, with its usual datasets at 450 eV. rev-vdW-DF2 made the structures, from the proposals of the learned potential PET-MAD. RPBE, BEEF-vdW and r²SCAN+rVV10 are single points on those, with all lengths scaled to each one's own lattice. The face is an ideal one, in a small cell with no other defect, and energies are electronic unless they say otherwise. The slab is Al42Ti12, 10.8 Å thick with its lowest 18 atoms held, in a cell of 0.70 nm² by 24.3 Å. Its k-mesh is 3×3 for structures and 4×4 shifted for energies, which are extrapolated from a Gaussian smearing of 0.2 eV, and have a dipole correction. The slab's runs have no spin, and each state was tested for a magnet from one start in rev-vdW-DF2. Against rev-vdW-DF2's, lengths are +1.0% in RPBE, +0.1% in BEEF-vdW, -0.4% in r²SCAN+rVV10. The guest is counted from solid Ag, and the atom that it replaces from solid Ti, which needn't be in equilibrium with this compound.", "search": "One Ti atom was replaced in each of 2 of its planes. At each site, PET-MAD relaxed 32 starts up to 1.5 Å off the site, and DFT the lowest one or two that stayed within 2.4 Å of it and left the other atoms on theirs. Any structure in which whole planes of the film had slid was set aside, even if lower, since these values are for the unfaulted film. The guest may be lower between the atoms, on top of the face, or where a neighbour has filled the site, none of which is sought here, and nor is any barrier.", "known_errors": ["Our check against measurements, mostly quoted ones, had only lone atoms in pure metals, with no halogen and only two on a lattice site. It added the interstitials' zero-point energies. For the deepest H's energy against the enthalpy of solution in the bulk, in 14 cases (H), rev-vdW-DF2 was off by a mean 0.11 eV (24% of their mean size), and by 21% in the changes between them, which met our mark. The first figure is 42% in RPBE, 52% in BEEF-vdW and 23% in r²SCAN+rVV10. For the face's state against the deepest, beside the enthalpy of segregation, in 15 cases (C, S, Si and H), rev-vdW-DF2 was off by a mean 0.29 eV (23% of their mean size), and by 56% in the changes between them, which missed our mark. The first figure is 25% in RPBE, 25% in BEEF-vdW and 30% in r²SCAN+rVV10. Those on a lattice site were off by 0.70 eV (50%) and 0.75 eV (79%), against measurements that we had marked beforehand as weak.", "In random samples, the differences between a case's states and tops moved by a mean 0.01 eV (1% of their mean size) and at most 0.10 eV, in 174 cases, with two more k-points each way in rev-vdW-DF2. Lone atoms' formation energies then moved by a mean 0.01 eV (1% of their mean size) and at most 0.14 eV, in 171 cases. The Bader charges' grid wasn't tested.", "Our DFT code, a second code with its own datasets, differed on the energies between states and tops by a mean 0.02 eV (1% of their mean size) and at most 0.14 eV, in 122 cases, and in r²SCAN+rVV10 by a mean 0.02 eV (1% of their mean size) and at most 0.15 eV, in 122 cases. It didn't repeat the formation energies.", "On lattice sites, a larger slab moved those differences in rev-vdW-DF2 by a mean 0.11 eV (13% of their mean size) and at most 0.53 eV, in 18 cases, and the formation energies by a mean 0.09 eV (5% of their mean size) and at most 0.59 eV, in 20 cases.", "Between the atoms, a larger slab moved those differences in rev-vdW-DF2 by a mean 0.08 eV (4% of their mean size) and at most 0.37 eV, in 9 cases, and the formation energies by a mean 0.05 eV (4% of their mean size) and at most 0.20 eV, in 9 cases.", "With three times the starts, on the same potential, 1 of 119 states and 1 of 15 tops were new or over 0.05 eV lower."], "sites": [{"site_under_the_outermost_atoms_Å": 1.3, "the_guest_lies": "beside or over the vacancy, rather than in it", "formation_energy_eV": {"rev-vdW-DF2": 1.44, "RPBE": 1.41, "BEEF-vdW": 1.56, "r²SCAN+rVV10": 1.79, "range": "0.38 eV, 25% of their mean size", "signs": "agree"}, "energy_over_that_at_4.0_Å_eV": {"rev-vdW-DF2": -0.01, "RPBE": -0.05, "BEEF-vdW": -0.04, "r²SCAN+rVV10": 0.06, "range": "0.11 eV, of values near zero", "signs": "differ"}, "in_rev-vdW-DF2": {"move_off_the_site_Å": 1.17, "height_over_the_clean_face's_outermost_atoms_Å": -0.08, "nearest_neighbours_Å": {"Al": [2.69, 2.7, 2.7, 2.7, 2.82, 2.82]}, "bader_charge_e": -1.07, "largest_move_of_a_film_atom_Å": 0.21, "it_and_its_neighbours_Å": "Ag 0.00 0.00 -0.08; Al 2.29 -1.40 0.14; Al 0.13 2.68 0.14; Al -0.13 -2.68 0.14; Al -2.30 1.40 0.14; Al 2.30 1.22 -1.18; Al -2.30 -1.22 -1.17"}}, {"site_under_the_outermost_atoms_Å": 4.0, "the_guest_lies": "in the site", "formation_energy_eV": {"rev-vdW-DF2": 1.45, "RPBE": 1.46, "BEEF-vdW": 1.6, "r²SCAN+rVV10": 1.73, "range": "0.28 eV, 18% of their mean size", "signs": "agree"}, "in_rev-vdW-DF2": {"move_off_the_site_Å": 0.25, "height_over_the_clean_face's_outermost_atoms_Å": -3.77, "nearest_neighbours_Å": {"Al": [2.71, 2.72, 2.87, 2.87, 2.87, 2.87, 2.89, 2.91, 3.04, 3.04, 3.04, 3.04]}, "bader_charge_e": -1.05, "largest_move_of_a_film_atom_Å": 0.23, "it_and_its_neighbours_Å": "Ag 0.00 0.00 -3.77; Al -2.39 -1.27 -3.95; Al 2.40 1.27 -3.94; Al 0.20 2.60 -2.58; Al 2.26 -1.30 -2.58; Al -2.26 1.30 -2.58; Al -0.19 -2.60 -2.58; Al 0.00 0.00 -0.88; Al 0.00 0.00 -6.68; Al -2.24 1.28 -5.38; Al 0.20 2.57 -5.38; Al -0.20 -2.57 -5.38; Al 2.24 -1.28 -5.38"}}], "run_times": ["rev-vdW-DF2 single points on a crystal at several volumes in VASP, 3 runs (1 to 4 atoms): 347 to 546 s each on 16 vCPUs (AMD EPYC).", "RPBE single points on a crystal at several volumes in VASP, 3 runs (1 to 4 atoms): 27 to 63 s each on 16 vCPUs (AMD EPYC).", "BEEF-vdW single points on a crystal at several volumes in VASP, 3 runs (1 to 4 atoms): 414 to 553 s each on 16 vCPUs (AMD EPYC).", "r²SCAN+rVV10 single points on a crystal at several volumes in VASP, 3 runs (1 to 4 atoms): 118 to 242 s each on 16 vCPUs (AMD EPYC).", "a search with the learned potential PET-MAD, 3 runs (54 atoms): 29 to 58 s each on 16 vCPUs (AMD EPYC).", "rev-vdW-DF2 relaxation of a slab in VASP, with the learned potential PET-MAD choosing the steps, 4 runs (54 atoms): 445 to 758 s each on 16 vCPUs (AMD EPYC).", "rev-vdW-DF2 single point on a slab in VASP, with Bader's charges by critic2, 3 runs (54 atoms): 420 to 1,061 s each on 16 vCPUs (AMD EPYC).", "RPBE, BEEF-vdW and r²SCAN+rVV10 single points on a slab in VASP, 3 runs (54 atoms): 1,746 to 6,876 s each on 16 vCPUs (AMD EPYC, Intel Xeon).", "rev-vdW-DF2 test for spin in VASP, 3 runs (54 atoms): 953 to 2,896 s each on 16 vCPUs (AMD EPYC, Intel Xeon)."]}